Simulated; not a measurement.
{"material": "amorphous Hf₅₆Al₄₄ oxide", "family": "amorphous high-κ oxides", "design": {"base": "Hf", "second": "Al", "second_percent": 44, "third": null, "third_percent": 0, "fourth": null, "fourth_percent": 0, "nitrogen": 0}, "nominal_atomic_percent": {"Al": 15.83, "Hf": 20.14, "O": 64.03}, "method": "One cell of this glass, which learned potentials quenched from the melt and DFT then relaxed. One cell's values scatter about the glass's. Springs kept the hot anions from pairing. So fast a quench leaves more disorder than a real glass has, and the composition may really crystallise or unmix. VASP then calculated the cells in r²SCAN+rVV10 at one k-point, without spin. A cell counts as relaxed if no force is over 0.15 eV/Å. A learned potential proposes how the ions follow a strain or a field, and directions in which it slides are pinned. That can leave one cell's modulus a fifth too high. The moduli are Voigt's averages, an upper bound. Neighbours are counted within 1.32 times the cation's usual distance to its three nearest anions, and their means are over the cations. The mean bond length averages each kind of bond's median. The formation energy is from the elements' crystals and molecules, whose runs had their own cutoff and k-meshes, with no correction. The electrons' responses are plain r²SCAN's. The spectrum is of independent electrons on a finer mesh, with the empty bands raised by HSE06's shift. Tauc's line is fitted where α is 30,000 to 200,000 per cm, and no gap is given where it ends well below the cells' lowest transitions. The index is at 633 nm, from ε∞ in a finite field, with that spectrum's dispersion.", "check_against_measurements": {"summary": "Against measurements on dense films and bulk glasses of oxides and oxynitrides, this method's mean error, and its root-mean-square error in a change, were: density 1% low and 5% (45 cases); Young's modulus 18% low and 21% (29 cases); index 1% high and 3% (34 cases); dielectric constant κ 3% low and 37% (76 cases); Tauc gap 13% low and 23% (31 cases, and 1 with no value). Over amorphous materials of all sorts, they were 1% high and 2% for 50 bond lengths, and 1% high and 13% for 53 coordination numbers. No formation energy or thermal conductivity was compared.", "properties": {"density": {"bar": "met", "least_change_taken_as_resolved": "12%"}, "Young's modulus": {"bar": "missed, with an error in a change of 21% (23% among films), against a bar of 11% and 64% for predicting no change", "least_change_taken_as_resolved": "26%"}, "refractive index": {"bar": "missed, with an error in a change of 4.1% among films, against a bar of 3.5% and 19% for predicting no change", "least_change_taken_as_resolved": "7%"}, "dielectric constant κ": {"bar": "missed, with an error in a change of 37% (45% among films), against a bar of 15% and 90% for predicting no change", "least_change_taken_as_resolved": "57%"}, "Tauc gap": {"bar": "missed, with an error in a change of 23%, against a bar of 9% and 39% for predicting no change", "least_change_taken_as_resolved": "26%"}, "mean bond length": {"bar": "missed, with an error in a change of 2.7% among films, against a bar of 2% and 22% for predicting no change", "least_change_taken_as_resolved": "4%"}, "mean coordination number": {"bar": "missed, with an error in a change of 13% (15% among films), against a bar of 10% and 69% for predicting no change", "least_change_taken_as_resolved": "17%"}}}, "atoms_in_the_cell": {"Al": 16, "Hf": 20, "O": 64}, "density_g_per_cm3": 7.331, "youngs_modulus_gpa": 151.741, "mean_coordination": 5.583, "mean_bond_length_angstrom": 1.999, "formation_energy_ev_per_atom": -3.528, "static_dielectric_constant": 15.758, "refractive_index": 1.958, "tauc_gap_ev": 5.808, "bulk_modulus_gpa": 160.406, "shear_modulus_gpa": 56.521, "electronic_dielectric_constant": 3.742, "hse06_gap_between_levels_at_gamma_ev": 5.696, "failures": [], "structure_from_the_learned_potential": {"cubic_cell_side_angstrom": 10.453, "positions_angstrom": {"Al": [[5.423, 5.943, 7.554], [8.825, 5.858, 7.01], [7.483, 2.91, 7.046], [6.168, 1.794, 9.828], [1.808, 9.381, 0.691], [5.457, 0.955, 3.534], [3.508, 1.367, 1.224], [10.093, 6.467, 9.852], [7.092, 7.484, 5.17], [4.143, 8.552, 2.275], [2.618, 8.754, 8.483], [1.456, 5.857, 6.941], [0.161, 3.304, 6.653], [10.284, 7.884, 5.593], [6.763, 4.496, 4.472], [7.105, 9.5, 3.297]], "Hf": [[7.137, 4.592, 9.817], [0.128, 1.231, 9.119], [5.144, 0.327, 7.017], [4.202, 3.216, 5.569], [1.158, 2.461, 3.421], [3.13, 5.611, 3.476], [5.658, 8.81, 9.629], [9.652, 4.995, 3.99], [1.662, 0.184, 6.247], [5.19, 3.823, 1.601], [3.512, 7.766, 5.702], [7.653, 6.941, 1.548], [3.435, 3.084, 8.593], [0.575, 7.086, 2.105], [1.133, 3.702, 0.334], [10.385, 9.859, 3.607], [8.819, 9.726, 0.192], [8.225, 9.876, 6.847], [3.521, 6.279, 0.04], [8.472, 2.222, 2.107]], "O": [[1.163, 9.045, 2.294], [5.141, 4.723, 10.024], [2.611, 4.655, 9.603], [9.965, 9.819, 5.673], [1.55, 4.142, 7.265], [8.591, 7.691, 6.466], [6.43, 9.325, 7.709], [7.35, 1.183, 6.685], [2.797, 3.505, 4.169], [0.11, 3.398, 4.879], [4.368, 4.474, 7.247], [4.796, 6.996, 8.868], [5.147, 1.84, 8.26], [4.968, 7.789, 0.883], [6.566, 5.339, 1.485], [7.851, 5.777, 5.069], [4.095, 9.748, 8.684], [2.725, 5.905, 5.463], [8.595, 9.424, 2.263], [4.445, 2.314, 0.058], [10.272, 3.508, 2.127], [8.959, 3.956, 6.889], [3.448, 4.773, 1.59], [6.874, 2.879, 0.783], [2.717, 7.106, 1.879], [5.307, 9.734, 3.011], [5.524, 7.007, 6.083], [6.947, 7.624, 3.316], [1.584, 0.654, 4.232], [6.33, 3.581, 5.876], [9.994, 7.841, 3.865], [10.181, 3.175, 9.586], [9.096, 10.176, 8.638], [6.521, 0.126, 10.264], [1.532, 8.552, 5.463], [1.122, 5.535, 3.315], [2.486, 7.263, 7.519], [7.148, 5.582, 7.947], [0.505, 10.333, 0.117], [3.094, 1.93, 6.754], [9.22, 6.06, 2.35], [5.027, 1.378, 5.161], [3.607, 9.748, 6.16], [2.021, 2.238, 1.592], [2.34, 8.066, 10.066], [7.162, 9.325, 5.083], [8.577, 5.761, 10.321], [9.849, 1.25, 3.197], [3.34, 10.062, 1.284], [5.134, 4.554, 3.748], [0.837, 5.743, 0.488], [4.009, 7.533, 3.797], [0.266, 1.603, 7.064], [7.163, 0.977, 3.147], [10.287, 6.272, 8.146], [9.983, 7.925, 0.427], [7.99, 3.753, 3.479], [1.415, 9.954, 8.087], [10.42, 6.044, 5.78], [8.97, 1.274, 0.425], [4.576, 2.017, 2.508], [1.986, 2.037, 9.489], [7.306, 2.867, 8.806], [7.458, 8.173, 10.369]]}}, "structure_relaxed_by_dft": {"cubic_cell_side_angstrom": 10.441, "positions_angstrom": {"Al": [[5.419, 5.93, 7.551], [8.809, 5.843, 7.0], [7.471, 2.9, 7.032], [6.158, 1.798, 9.809], [1.8, 9.37, 0.691], [5.456, 0.95, 3.527], [3.507, 1.36, 1.216], [10.086, 6.461, 9.838], [7.074, 7.474, 5.178], [4.139, 8.529, 2.272], [2.626, 8.746, 8.471], [1.461, 5.845, 6.934], [0.159, 3.297, 6.639], [10.272, 7.875, 5.595], [6.749, 4.494, 4.467], [7.096, 9.476, 3.302]], "Hf": [[7.139, 4.579, 9.816], [0.117, 1.244, 9.119], [5.165, 0.319, 7.01], [4.194, 3.213, 5.554], [1.154, 2.456, 3.412], [3.118, 5.602, 3.466], [5.66, 8.802, 9.622], [9.64, 4.995, 3.982], [1.682, 0.206, 6.257], [5.172, 3.813, 1.588], [3.497, 7.758, 5.694], [7.623, 6.944, 1.538], [3.429, 3.099, 8.578], [0.56, 7.085, 2.102], [1.143, 3.707, 0.341], [10.386, 9.852, 3.622], [8.822, 9.719, 0.196], [8.23, 9.856, 6.853], [3.515, 6.279, 0.028], [8.465, 2.228, 2.104]], "O": [[1.159, 9.041, 2.295], [5.133, 4.694, 9.984], [2.601, 4.667, 9.584], [9.954, 9.807, 5.677], [1.554, 4.128, 7.251], [8.582, 7.679, 6.465], [6.439, 9.297, 7.712], [7.339, 1.171, 6.678], [2.788, 3.502, 4.149], [0.106, 3.391, 4.87], [4.358, 4.477, 7.231], [4.792, 6.987, 8.86], [5.138, 1.844, 8.24], [4.991, 7.767, 0.895], [6.541, 5.331, 1.46], [7.841, 5.767, 5.077], [4.099, 9.742, 8.679], [2.718, 5.893, 5.456], [8.574, 9.387, 2.257], [4.439, 2.315, 0.054], [10.258, 3.514, 2.134], [8.946, 3.948, 6.874], [3.433, 4.771, 1.575], [6.867, 2.874, 0.776], [2.72, 7.112, 1.875], [5.3, 9.715, 3.005], [5.515, 6.996, 6.088], [6.93, 7.601, 3.332], [1.58, 0.659, 4.247], [6.318, 3.572, 5.869], [9.981, 7.831, 3.866], [10.164, 3.2, 9.586], [9.095, 10.164, 8.634], [6.506, 0.131, 10.251], [1.531, 8.547, 5.454], [1.114, 5.535, 3.31], [2.483, 7.25, 7.517], [7.144, 5.57, 7.939], [0.503, 10.335, 0.128], [3.076, 1.929, 6.738], [9.19, 6.066, 2.351], [5.017, 1.372, 5.151], [3.616, 9.733, 6.164], [2.03, 2.239, 1.591], [2.348, 8.063, 10.055], [7.14, 9.315, 5.091], [8.567, 5.774, 10.321], [9.847, 1.241, 3.169], [3.337, 10.043, 1.282], [5.121, 4.541, 3.746], [0.832, 5.738, 0.492], [4.009, 7.518, 3.797], [0.254, 1.603, 7.064], [7.164, 0.967, 3.135], [10.271, 6.254, 8.134], [10.002, 7.927, 0.412], [7.969, 3.755, 3.465], [1.417, 9.942, 8.084], [10.412, 6.036, 5.769], [8.964, 1.285, 0.414], [4.578, 2.01, 2.499], [1.978, 2.053, 9.483], [7.3, 2.856, 8.79], [7.469, 8.168, 10.336]]}}, "run_times": ["melt and quench on the learned potential PET-MAD-S 1.6, 6 runs (100 to 103 atoms): 4,019 to 4,903 s each on 4 vCPUs (Intel Xeon).", "r²SCAN+rVV10 relaxation in VASP, 6 runs (100 to 103 atoms): 232 to 485 s each on 16 vCPUs (AMD EPYC, Intel Xeon).", "r²SCAN response to a field in VASP, 4 runs (100 to 103 atoms): 766 to 1,653 s each on 16 vCPUs (AMD EPYC, Intel Xeon).", "r²SCAN+rVV10 force constants in VASP, 4 runs (100 to 103 atoms): 515 to 827 s each on 16 vCPUs (AMD EPYC, Intel Xeon).", "r²SCAN+rVV10 elastic constants in VASP, 6 runs (100 to 103 atoms): 650 to 1,843 s each on 16 vCPUs (AMD EPYC, Intel Xeon).", "HSE06 levels in VASP, 4 runs (100 to 103 atoms): 132 to 432 s each on 16 vCPUs (AMD EPYC, Intel Xeon).", "r²SCAN optical spectrum in VASP, 4 runs (100 to 103 atoms): 606 to 809 s each on 16 vCPUs (AMD EPYC)."]}